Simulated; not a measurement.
{"formula": "HoBi", "space_group": "Fm-3m", "property": "Seebeck coefficient against doping and temperature", "of": {"carriers": "electrons"}, "method": {"name": "Boltzmann equation at a constant relaxation time, on HSE06's bands without spin–orbit coupling, as our own script fitted them to its levels and r²SCAN's", "program": "Our DFT code and BoltzTraP2 26.3.1", "known_error": "In our tests on five undoped semimetals at 300 K, it had the wrong sign in two, and missed the measured coefficients by 8 to 79 μV/K, while it gave another, Fe₂VAl, a false gap of about 1 eV. In later tests with our DFT code on ScAs and WSi₂, whose bands overlap by over 1 eV, it had the right signs, and missed their small coefficients by up to 7 μV/K. Our only test on a doped crystal whose bands overlap by over 0.1 eV in r²SCAN was Cu₃SbSe₄, which is really a semiconductor, and there it missed measured coefficients by up to 370 μV/K. Those tests were with spin–orbit coupling."}, "notes": ["Each mass is that of one parabolic band with as many electrons and the same conductivity or Seebeck coefficient. Those are of the electrons alone, and count the undoped crystal's own among them.", "While one sign of carrier conducts, the coefficient depends on how the relaxation time changes with energy, and not on its length. The second set of values has scattering in proportion to the density of states, which in doped crystals missed measurements by more, nearly always falling short, and sometimes had the wrong sign. Among undoped semimetals it had the measured sign in CoSi, NbP, NbAs, TaAs and ScAs, but on r²SCAN's bands not in Fe₂VAl.", "Doping only moves the Fermi level in the static crystal's bands, which is crude at 10²¹ per cm³. Phonon drag and polarons are left out, and whether the crystal can be so doped or so heated isn't calculated.", "The remaining notes are on the crystal's structure and ground state.", "Ho is calculated as trivalent, with its 4f electrons held in the core, so their moment and levels are left out. Its PAW file is pslibrary's, regenerated with an added f projector that was set by agreement with VASP.", "The ground state's values with spin–orbit coupling are our DFT code's without it, plus the changes that VASP finds in r²SCAN, since our DFT code can't add it with our PAW files that hold 4f electrons in the core."], "caution": "Some of these results are doubtful; see the notes after them.", "structure": {"cell": {"a": 6.24}, "sites": [["Ho", "4a", 0, 0, 0], ["Bi", "4b", 0.5, 0.5, 0.5]], "relaxed_in": "r²SCAN+rVV10", "starting_structure": "a measured one from the Crystallography Open Database"}, "values": {"net_doping_per_cm3": [1e+18, 1e+19, 1e+20, 1e+21], "seebeck_coefficient_microvolt_per_K": {"300 K": [-5, -5, -5, -8], "600 K": [-10, -10, -11, -17], "900 K": [-14, -14, -15, -24]}, "seebeck_coefficient_with_scattering_by_density_of_states_microvolt_per_K": {"300 K": [0, 0, 0, -1], "600 K": [-1, -1, -1, -2], "900 K": [0, 0, -1, -2]}, "conductivity_over_relaxation_time_1e18_per_ohm_m_s": {"300 K": [120, 120, 120, 150], "600 K": [120, 120, 120, 150], "900 K": [120, 120, 120, 150]}, "undoped_seebeck_coefficient_microvolt_per_K": {"300 K": -5, "600 K": -10, "900 K": -14}, "undoped_seebeck_coefficient_with_scattering_by_density_of_states_microvolt_per_K": {"300 K": 0, "600 K": -1, "900 K": 0}, "undoped_conductivity_over_relaxation_time_1e18_per_ohm_m_s": {"300 K": 120, "600 K": 120, "900 K": 120}, "undoped_carriers_of_each_sign_per_cm3": {"300 K": 4.2e+20, "600 K": 4.3e+20, "900 K": 4.5e+20}, "fermi_level_above_the_conduction_band_bottom_eV": {"300 K": [0.39, 0.39, 0.42, 0.65], "600 K": [0.39, 0.39, 0.41, 0.65], "900 K": [0.38, 0.38, 0.41, 0.64]}, "conductivity_mass_in_electron_masses": {"300 K": [0.2, 0.2, 0.21, 0.27], "600 K": [0.21, 0.21, 0.22, 0.27], "900 K": [0.22, 0.22, 0.22, 0.27]}, "seebeck_mass_in_electron_masses": {"300 K": [0.49, 0.49, 0.5, 0.58], "600 K": [0.5, 0.5, 0.51, 0.59], "900 K": [0.51, 0.51, 0.52, 0.6]}, "highest_power_factor_over_relaxation_time_1e10_W_per_m_K2_s": {"300 K": 1.0, "600 K": 4.1, "900 K": 8.9}, "doping_at_that_power_factor_per_cm3": {"300 K": 1e+21, "600 K": 1e+21, "900 K": 1e+21}, "seebeck_coefficient_at_that_power_factor_microvolt_per_K": {"300 K": -8, "600 K": -17, "900 K": -24}, "overlap_of_these_bands_eV": 1.09}, "ground_state": {"method": "r²SCAN+rVV10", "program": "our DFT code", "energy_above_hull_meV_per_atom": 0, "magnetic_order_without_4f_moments": "none"}, "notes_on_the_results": {"notes": ["The bands are r²SCAN's, corrected by a fit to HSE06's own levels at 58 k-points. Near the edges the fit misses a point that is left out of it by about 1 meV, on average.", "The bands have an overlap of 1.09 eV, against an overlap of 1.07 eV in r²SCAN. A narrow gap or an overlap can change much with the method, and these results with it. The 4f electrons of Ho are held in the core. That leaves out their moments, which would scatter the carriers, and their levels, which may lie in the gap and trap them.", "Within 0.3 eV of their bottom, the conduction bands have minima at X (3 valleys). Valleys with a barrier of under 15 meV between them count as one.", "These bands leave out spin–orbit coupling, which our DFT code can't give with the PAW files that we made to hold 4f in the core. It would change the coefficient wherever it splits or moves a band's edge. In VASP's r²SCAN, the bands have an overlap of 1.48 eV with it, and an overlap of 1.04 eV without.", "BoltzTraP2 interpolated the bands from 596 k-points that symmetry leaves distinct, and misses further points in and around the overlap by about 2 meV.", "If the real crystal has a gap, even HSE06 may leave it too narrow or closed, since the structure was relaxed without one, which can move the bonds that set it.", "The undoped crystal's own electrons and holes change the coefficient by 10 μV/K or more up to 10²⁰ per cm³ at 300 K, up to 10²¹ at 600 K and up to 10²¹ at 900 K, and the second set's often at heavier doping and lower temperature too. Those values hang on the overlap, and on giving electrons and holes the same relaxation time.", "The undoped values hang on the overlap, and the coefficient above all on the assumption that electrons and holes have the same relaxation time.", "The highest power factor is sought among the dopings of 10¹⁷ to 10²¹ per cm³ that give the coefficient the carriers' own sign, and leave the Fermi level within 0.5 eV of the overlap. At 300, 600 and 900 K it is still rising at one of those limits. At 300, 600 and 900 K its coefficient is under 100 μV/K in size, so the carriers' own conduction of heat would leave a poor thermoelectric."]}, "run_times": {"this_property": ["Our DFT code, r²SCAN single point, 2 runs (2 atoms): 3 s (5×5×5 k-mesh) and 6 s (15×15×15 k-mesh) on 4 vCPUs (Intel Xeon).", "Our DFT code, r²SCAN single point with band energies, 8 runs (2 atoms): from 4 s (9×9×9 k-mesh, bands at 132 k-points) to 10 s (1,024 k-points, bands at 241 k-points) on 4 vCPUs (Intel Xeon), summing to 48 s.", "Gaussian-process model of a hybrid's correction to the bands, 3 runs: 1 to 2 s each on 4 vCPUs (AMD EPYC), summing to 4 s.", "Our DFT code, HSE06 single point with band energies, 2 runs (2 atoms, 5×5×5 k-mesh, light settings): 52 s (bands at 20 k-points) and 60 s (bands at 28 k-points) on 16 vCPUs (AMD EPYC).", "BoltzTraP2, band interpolation and Boltzmann transport (2 atoms, 6 bands, 596 irreducible k-points): 31 s on 4 vCPUs (AMD EPYC).", "BoltzTraP2, band interpolation and search for valleys (2 atoms, 6 bands, 596 irreducible k-points): 35 s on 4 vCPUs (AMD EPYC).", "Together these used 38 vCPU-minutes."]}}